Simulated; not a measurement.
{"formula": "Ba6PdPt2", "space_group": "P-31m", "property": "electric field gradients and quadrupole couplings", "method": {"name": "r²SCAN+rVV10", "program": "our DFT code", "known_error": "These runs use's own PAW data, which differ from the ground state's."}, "notes": ["The gradients are for atoms at rest. Vzz is the tensor's principal value of largest size. A coupling is the size of eQVzz/h, for the isotope's tabulated quadrupole moment Q (Stone, IAEA, INDC(NDS)-0833, 2021).", "Spin–orbit coupling is left out, which can move the gradients at and beside Pt. In our tests it moved some heavy elements' by next to nothing, and Bi's in Bi₂Se₃ by over half.", "We haven't compared a gradient at Pt with measurement, so the known error doesn't cover it."], "caution": "Some of these results are doubtful; see the notes after them.", "values": {"sites": {"Ba": {"Vzz_1e21_V_per_m2": 0.56, "asymmetry": 0.6, "isotope": "137Ba", "quadrupole_coupling_size_MHz": 3.19, "highest_NQR_line_MHz": 1.69}, "Pd": {"Vzz_1e21_V_per_m2": -0.9, "asymmetry": 0.0, "isotope": "105Pd", "quadrupole_coupling_size_MHz": 14.3, "highest_NQR_line_MHz": 4.29}, "Pt": {"Vzz_1e21_V_per_m2": -1.35, "asymmetry": 0.0, "Vzz_axis": "along c"}}}, "structure": {"cell": {"a": 7.867, "c": 7.513}, "sites": [["Ba", "6k", 0.3369, 0, 0.2257], ["Pd", "1a", 0, 0, 0], ["Pt", "2c", "1/3", "2/3", 0]], "relaxed_in": "r²SCAN+rVV10", "starting_structure": "a calculated one from the Alexandria database"}, "ground_state": {"method": "r²SCAN+rVV10", "program": "our DFT code", "energy_above_hull_meV_per_atom": 4, "magnetic_order": "none"}, "notes_on_the_results": {"notes": ["At Pt, a coarser mesh of k-points changes the gradient by 12%.", "By Löwdin's projections in our DFT code, Pt's d orbitals hold 9.20 electrons, and dxy + dx²−y² − (dxz + dyz)/2 − dz² is −0.01, with z along the axis of Vzz. These counts move charge from anions to cations, so they compare only between sites with like neighbours, and to about 0.03 electron. A positive imbalance makes Vzz more positive, but uneven p orbitals, which aren't counted, often outweigh it.", "The gradient at Pd and Pt is what is left of large parts that cancel. In our repeats of gradients over 0.3 × 10²¹ V/m² that passed our other checks, our DFT code's and VASP's sizes differed by over a quarter at 3 of 36 sites of Pd.", "At Ba and Pd, a coarser mesh of k-points may change the gradient by up to a quarter, or by 0.04 × 10²¹ V/m² where it is small."]}, "run_times": {"this_property": ["Our DFT code, r²SCAN+rVV10 single point with electric field gradients (9 atoms, 1,200 k-points): 2.1 min on 4 vCPUs (Intel Xeon).", "Our DFT code, r²SCAN+rVV10 single point with electric field gradients on a coarser k-mesh as a check (9 atoms, 576 k-points): 72 s on 4 vCPUs (Intel Xeon).", "Our DFT code, r²SCAN+rVV10 single point (9 atoms, 7×7×7 k-mesh): 20 s on 16 vCPUs (AMD EPYC).", "Together these used 19 vCPU-minutes."]}}